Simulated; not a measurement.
{"formula": "Ca3Al2Si3O12", "space_group": "Ia-3d", "property": "point defect", "of": {"defect": "Si on Al's site"}, "method": {"name": "r²SCAN supercell at one k-point, searched from several starting structures in PBEsol, corrected for its size, and set against HSE06's band edges", "program": "VASP 6.6.1, with our DFT code for the band edges and the permittivity, and pydefect 0.10.1 for the correction"}, "notes": ["Charges from +1 to −1 were calculated, in a supercell of 80 atoms whose images lie 10.3 Å apart. There, at one mean-value k-point, away from Γ, VASP relaxed ten defect structures with PBEsol, and then, with r²SCAN, the best at each charge that the defect held. A relaxation stops, often at its first step in the second functional, once it is predicted to gain under 4 meV more in the first or 8 meV in the second, and that gain is counted. One that runs out of steps may have up to 50 meV left. The size correction (after Kumagai and Oba) uses a static permittivity of 8.6.", "The remaining notes are on the crystal's structure and ground state.", "The gap in r²SCAN is typically 20 to 30% too narrow, by our tests."], "caution": "Some of these results are doubtful; see the notes after them.", "structure": {"cell": {"a": 11.846}, "sites": [["Ca", "24c", 0.125, 0, 0.25], ["Al", "16a", 0, 0, 0], ["Si", "24d", 0.375, 0, 0.25], ["O", "96h", 0.0383, 0.0451, 0.6512]], "relaxed_in": "r²SCAN", "starting_structure": "a measured one from the Crystallography Open Database"}, "values": {"host_band_gap_eV": 7.07, "stable_charges": null, "transition_levels": [{"charges": "+1/0", "above_valence_band_eV": null, "below_conduction_band_eV": null}, {"charges": "0/-1", "above_valence_band_eV": null, "below_conduction_band_eV": null}], "formation_energy_with_fermi_level_at_valence_band_top_eV": {"+1": -3.18, "0": null, "-1": 10.12}, "formation_energy_with_fermi_level_in_mid_gap_eV": 0.36, "growth_for_these_energies": {"favours_the_defect": "most", "chemical_potentials_from_elements_at_0_K_eV": {"Si": 0.0, "Al": -1.75}, "in_equilibrium_with": ["elemental Si", "solid CaSiO₃ from the Materials Project", "solid SiO₂ from the Materials Project"]}, "opposite_growth": {"chemical_potentials_from_elements_at_0_K_eV": {"Si": -7.62, "Al": -6.62}, "in_equilibrium_with": ["O₂ gas at 1000 K and 1 bar", "solid Al₂O₃ from the Materials Project", "solid Ca₂Al₂SiO₇ from the Materials Project"], "adds_to_formation_energy_eV": 2.75}, "unpaired_electrons": {"+1": 0, "0": 1, "-1": 0}}, "ground_state": {"method": "r²SCAN", "program": "our DFT code", "energy_above_hull_meV_per_atom": 0, "magnetic_order": "none"}, "notes_on_the_results": {"notes": ["Aligned by the mean electrostatic potential, HSE06's valence-band top lies 0.86 eV below r²SCAN's, and its conduction-band bottom 0.33 eV above r²SCAN's, whose gap is 5.87 eV with the supercell's settings. Unless it is said below, a deep level stays put while those edges move, so its depth changes by that edge's shift.", "The charges' crossing (+1/−1) lies 6.65 eV above the valence-band top.", "At a charge of +1, it has 6 O at 1.82 Å, where Al had 6 O at 1.92 Å. At a charge of −1, it has 3 O at 1.88 to 1.96 Å, where Al had 6 O at 1.92 Å (of which 3 O are now 2.39 to 2.48 Å away). At a charge of 0 the defect has the localised electron. 44% of its orbital is on one Si, with 41% in all on five O nearby. The Si's 6 bonds to O, of 1.82 Å, change by between −0.07 and +0.54 Å.", "The following capture's numbers are only for information, and aren't settled, since the energy of one of its two charges isn't. At a charge of 0 the defect can capture a hole from the valence-band top, which frees 6.50 eV. The atoms then move, by 3.1 amu^½ Å in mass-weighted distance, and give 2.52 eV to phonons, so the emission peaks at 3.98 eV. Of that relaxation, 0.46 eV is the correction for the cell's size, mostly for the ions' polarisation beyond it. The motion and its forces are only those within the cell. By the forces that set off that motion, the phonons' mean energy is 67 meV, and so the Huang–Rhys factor is 38. That makes the band 0.97 eV wide at half its height in the cold, and 1.04 eV at 300 K. The two states' parabolas cross 1.6 eV up, which is the classical barrier to capture without light. Any error in HSE06's gap passes into these energies.", "At a charge of 0 the electron is loosely trapped. In our tests such ones came out up to 1.1 eV deeper than in HSE06, so that charge's energy and levels aren't settled.", "These numbers aren't settled, and are only for information. The charges that came out stable are +1, 0 and −1. With the Fermi level at the valence-band top, the formation energy came out at 3.32 eV at a charge of 0. A localised carrier's energy is from an orbital of the distorted cell without it, and moves with its band edge from r²SCAN to HSE06. Counted from the valence-band top, the runs put the level (+1/0) at 6.50 eV and the level (0/−1) at 6.80 eV.", "O₂ is taken as no richer than at 1000 K and 1 bar, and all else is at 0 K. With the Fermi level less than 3.18 eV above the valence-band top its energy is below zero, so it would form until it had pushed the Fermi level back.", "Only the nearest neighbours are listed, so longer bonds may be left out. HSE06 often makes so wide a gap too narrow, by a few tenths of an eV or, in the widest, by over 2 eV, so levels may lie further from one edge or both than is given, and one just inside the true gap may be missed. The edges' error also passes into the formation energies of charged states, and of those with a shallow or localised carrier."], "on_the_method": {"known_error": "This sort of defect wasn't checked systematically, but donors' levels deeper than 0.1 eV were 0.4 eV from measured ones on average, and anion vacancies' 0.6 eV; formation energies were 0.5 eV off for Schottky and Frenkel pairs, nearly all in halides, and a like calculation of neutral oxygen vacancies was 0.8 eV off."}}, "run_times": {"this_property": ["Our DFT code, r²SCAN single point (80 atoms, 3×3×3 k-mesh): 8 s on 16 vCPUs (AMD EPYC).", "Our DFT code, HSE06 single point (80 atoms, 2×2×2 k-mesh): 2.9 min on 16 vCPUs (AMD EPYC).", "Our DFT code, r²SCAN single point with band energies (80 atoms, 3×3×3 k-mesh, bands at 4 k-points): 12 s on 16 vCPUs (AMD EPYC).", "Our DFT code, r²SCAN DFPT Γ-point phonons, permittivity and Born charges with their ground state (80 atoms, 3×3×3 k-mesh, further k-points of its own for the field's response): 9.0 min on 16 vCPUs (Intel Xeon).", "pydefect, finite-size charge corrections, 15 runs: 2 to 4 s each on 4 vCPUs (AMD EPYC), summing to 32 s.", "Its runs, timed or not, include those on the perfect crystal, and any on an element, but not those behind its hull of competing phases."]}}